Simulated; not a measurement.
{"formula": "TaZn16", "space_group": "Cmcm", "property": "electric field gradients and quadrupole couplings", "method": {"name": "r²SCAN", "program": "dft", "known_error": "In our tests on 74 crystals, 83 quadrupole couplings of various elements lay typically 10% from the measured ones, and within 25% four times in five, though small ones can be far off."}, "notes": ["The gradients are for atoms at rest. Vzz is the tensor's principal value of largest size. A coupling is the size of eQVzz/h, for the isotope's tabulated quadrupole moment Q (Stone, IAEA, INDC(NDS)-0833, 2021). A site's number counts its element's sites in the structure's order.", "Spin–orbit coupling is left out, which can move the gradients at and beside Ta. In our tests it moved some heavy elements' by next to nothing, and Bi's in Bi₂Se₃ by over half."], "caution": "Some of these results are doubtful; see the notes after them.", "structure": {"cell": {"a": 7.623, "b": 11.246, "c": 11.458}, "sites": [["Ta", "4c", 0, 0.0472, 0.25], ["Zn", "4a", 0, 0, 0], ["Zn", "4c", 0, 0.291, 0.25], ["Zn", "8f", 0, 0.177, 0.64], ["Zn", "8f", 0, 0.3811, 0.5327], ["Zn", "8g", 0.1629, 0.6418, 0.25], ["Zn", "16h", 0.168, 0.1872, 0.0696], ["Zn", "16h", 0.2053, 0.4462, 0.1331]], "relaxed_in": "r²SCAN", "starting_structure": "a guess, made by putting other elements into another crystal's structure, and relaxing or resizing it with learned potentials"}, "values": {"sites": {"Ta": {"Vzz_1e21_V_per_m2": -2.83, "asymmetry": 0.35, "isotope": "181Ta", "quadrupole_coupling_size_MHz": 217, "highest_NQR_line_MHz": 45.9}, "Zn1": {"Vzz_1e21_V_per_m2": -5.59, "asymmetry": 0.77, "Vzz_axis": "at 68° to its shortest bond (to Zn)", "isotope": "67Zn", "quadrupole_coupling_size_MHz": 16.5, "highest_NQR_line_MHz": 4.53}, "Zn2": {"Vzz_1e21_V_per_m2": -6.02, "asymmetry": 0.47, "Vzz_axis": "along b (towards a neighbouring Ta)", "isotope": "67Zn", "quadrupole_coupling_size_MHz": 17.8, "highest_NQR_line_MHz": 5.12}, "Zn3": {"Vzz_1e21_V_per_m2": 4.15, "asymmetry": 0.78, "Vzz_axis": "along a", "isotope": "67Zn", "quadrupole_coupling_size_MHz": 12.3, "highest_NQR_line_MHz": 3.36}, "Zn4": {"Vzz_1e21_V_per_m2": 1.03, "asymmetry": 0.5, "Vzz_axis": "at 63° to its shortest bond (to Zn)", "isotope": "67Zn", "quadrupole_coupling_size_MHz": 3.03, "highest_NQR_line_MHz": 0.871}, "Zn5": {"Vzz_1e21_V_per_m2": -4.69, "asymmetry": 0.82, "Vzz_axis": "towards a neighbouring Ta", "isotope": "67Zn", "quadrupole_coupling_size_MHz": 13.8, "highest_NQR_line_MHz": 3.77}, "Zn6": {"Vzz_1e21_V_per_m2": -4.14, "asymmetry": 0.72, "Vzz_axis": "towards a neighbouring Zn", "isotope": "67Zn", "quadrupole_coupling_size_MHz": 12.2, "highest_NQR_line_MHz": 3.38}, "Zn7": {"Vzz_1e21_V_per_m2": -4.2, "asymmetry": 0.42, "Vzz_axis": "towards a neighbouring Ta", "isotope": "67Zn", "quadrupole_coupling_size_MHz": 12.4, "highest_NQR_line_MHz": 3.6}}}, "ground_state": {"method": "r²SCAN", "program": "dft", "energy_above_hull_meV_per_atom": 0, "magnetic_order": "none"}, "notes_on_the_results": {"notes": ["At Ta, a coarser mesh of k-points may change the gradient by up to a quarter, or by 0.04 × 10²¹ V/m² where it is small.", "Where the asymmetry is near 1, Vzz's sign and axis say little."]}, "run_times": {"this_property": ["r²SCAN single point with electric field gradients, 2 runs (34 atoms): 42 s (108 k-points) and 83 s (240 k-points) on 16 vCPUs (Intel Xeon)."]}}